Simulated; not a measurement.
{"formula": "Be2Si2As3P", "space_group": "C2", "property": "point defect", "of": {"defect": "O on As's site", "site": ["As", "2a", 0, 0.2419, 0]}, "method": {"name": "r²SCAN supercell at one k-point, searched from several starting structures in PBEsol, corrected for its size, and set against HSE06's band edges", "program": "VASP 6.6.1, with our DFT code for the band edges and the permittivity, and pydefect 0.10.1 for the correction", "known_error": "Twenty donors' levels were 0.15 eV from measured ones on average, but the seven deeper than 0.1 eV were 0.4 off and the worst 1.4; formation energies were 0.5 eV off for Schottky and Frenkel pairs, nearly all in halides, and a like calculation of neutral oxygen vacancies was 0.8 eV off."}, "notes": ["O₂ is taken as no richer than at 1000 K and 1 bar, and all else is at 0 K.", "Only the nearest neighbours are listed, so longer bonds may be left out.", "The remaining notes are on the crystal's structure and ground state.", "The gap in r²SCAN is typically 20 to 30% too narrow, by our tests."], "caution": "Some of these results are doubtful; see the notes after them.", "values": {"host_band_gap_eV": 1.6, "stable_charges": [1, -1], "transition_levels": [{"charges": "+1/-1", "above_valence_band_eV": 1.09, "below_conduction_band_eV": 0.51}], "formation_energy_with_fermi_level_at_valence_band_top_eV": {"+1": 2.49, "-1": 4.68, "-2": 6.85}, "formation_energy_with_fermi_level_in_mid_gap_eV": 3.29, "growth_for_these_energies": {"favours_the_defect": "most", "chemical_potentials_from_elements_at_0_K_eV": {"O": -5.11, "As": -0.09}, "in_equilibrium_with": ["solid BeSiAs₂ from the Materials Project", "solid SiAs (structure by analogy)", "solid BeO from the Materials Project"]}}, "structure": {"cell": {"a": 11.766, "b": 5.283, "c": 5.275, "beta": 116.52}, "sites": [["Be", "4c", 0.1219, 0, 0.8638], ["Si", "4c", 0.1232, 0.5138, 0.379], ["As", "2a", 0, 0.2419, 0], ["As", "4c", 0.25, 0.2577, 0.7682], ["P", "2b", 0, 0.7697, 0.5]], "relaxed_in": "r²SCAN", "starting_structure": "a calculated one from the Open Quantum Materials Database"}, "ground_state": {"method": "r²SCAN", "program": "our DFT code", "energy_above_hull_meV_per_atom": 4, "magnetic_order": "none"}, "notes_on_the_results": {"notes": ["Charges from +1 to −3 were calculated, in a supercell of 48 atoms whose images lie 9.9 Å apart. There, at one mean-value k-point, away from Γ, VASP relaxed 20 defect structures with PBEsol, and then, with r²SCAN, the best at each charge that the defect held. A relaxation stops, often at its first step in the second functional, once it is predicted to gain under 4 meV more in the first or 8 meV in the second, and that gain is counted. One that runs out of steps may have up to 50 meV left. The size correction (after Kumagai and Oba) uses a static permittivity of 10.3 to 10.7 by axis. Of two sites it is on the one that is lowest at a charge of +1, by 0.08 eV in PBEsol. Its other charges were started only there, and on another site its levels may differ.", "Aligned by the mean electrostatic potential, HSE06's valence-band top lies 0.26 eV below r²SCAN's, and its conduction-band bottom 0.09 eV above r²SCAN's, whose gap is 1.25 eV with the supercell's settings. Unless it is said below, a deep level stays put while those edges move, so its depth changes by that edge's shift.", "The level (+1/−1) takes more than one electron at once (negative U), and there the charge 0 lies 0.46 eV higher by a hydrogen-like estimate.", "At a charge of +1, it has 2 Si at 1.70 Å, where As had 2 Be at 2.26 Å and 2 Si at 2.36 Å (of which 2 Be are now 3.19 to 3.28 Å away), and lies 0.9 Å off the site. At a charge of −1, it has 2 Be at 1.64 Å and 1 Si at 1.80 Å, where As had 2 Be at 2.26 Å and 2 Si at 2.36 Å (of which 1 Si is now 2.89 Å away), and lies 0.7 Å off the site, and one Si atom has moved 0.8 Å towards the defect's site.", "These energies put the crystal 4 meV per atom above its competing phases of other formulas, which is within the functional's error, so it is taken as level with them, which narrows the chemical potentials' range or fixes them.", "With the Fermi level at the valence-band top, the formation energy is 9.09 eV at a charge of −3. By these runs that charge is never stable, and in a larger cell the defect may not keep it."]}, "run_times": {"this_property": ["Our DFT code, r²SCAN single point (8 atoms, 60 k-points): 9 s on 4 vCPUs (AMD EPYC).", "Our DFT code, HSE06 single point with band energies, 2 runs (8 atoms, 5×5×5 k-mesh, bands at 1 k-point): 63 to 67 s each on 16 vCPUs (AMD EPYC).", "Our DFT code, r²SCAN single point with band energies (8 atoms, 128 k-points, bands at 4 k-points): 13 s on 4 vCPUs (AMD EPYC).", "Our DFT code, r²SCAN DFPT Γ-point phonons, permittivity and Born charges with their ground state (8 atoms, 147 k-points, 9×9×9 k-mesh for the density and further k-points of its own for the field's response): 96 s on 16 vCPUs (AMD EPYC).", "pydefect, finite-size charge corrections, 21 runs: 2 to 4 s each on 4 vCPUs, summing to 50 s.", "Its runs, timed or not, include those on the perfect crystal, and any on an element, but not those behind its hull of competing phases."]}}